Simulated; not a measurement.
{"property": "adsorption energy", "adsorbate": "Hacac", "adsorbate_name": "acetylacetone (enol)", "adsorbate_formula": "C5H8O2", "surface": "a free monolayer of MoSe₂", "series": ["Adsorption of Hacac on layered materials, changing the material"], "definition": "The energy of the slab with one adsorbate, less those of the relaxed clean slab and the free adsorbate, so that a negative one means binding. It has no zero-point, thermal or spin–orbit term.", "method": "Plane-wave PAW DFT, with a dipole correction and Gaussian smearing of 0.01 eV, extrapolated to none. r²SCAN+rVV10 relaxed the slabs at a cutoff of 570 eV with a shifted 2×2 mesh. rev-vdW-DF2, RPBE-D3, HSE06-D3 and ωB97M-V are self-consistent single points on those structures, at 510 eV (570 for ωB97M-V). D3 is the dftd3 library's, with zero damping for RPBE and Becke–Johnson damping for HSE06. The free adsorbate is in a box, at Γ, relaxed from a conformer that the learned potential OrbMol chose. The DFT code's cutoffs are the middle of a smooth edge, and its single points have its search for lower electronic states. The slab's runs have no spin, and that with the adsorbate was tested for a magnetic state.", "slab": "The sheet has the bulk crystal's lattice, and one atom is held so that it can't drift. Its cell has 32 Se and 16 Mo, and one adsorbate on one side, which is 0.66 per nm².", "search": "The learned potential PET-MAD with D3 and another learned potential proposed poses from 240 starts and 48 further moves. DFT took a few steps in 10 trials, and went on to relax 4. The search was for the whole molecule, and didn't look for its reactions, whose products may lie much lower. Starts were put in contact, so a barrier may lie between the gas and a structure here.", "known_errors": "Against 9 measured energies of hydrocarbons, N₂ and CO on graphite or graphene, r²SCAN+rVV10 passed our check. It missed them by 0.01 eV on average (3% of their mean), and changes between like cases by 0.02 eV (7%). The other methods' errors in the energies were 6% in rev-vdW-DF2 and 6% in RPBE-D3. No other layered crystal was checked, so this case counts as unchecked. In 76 adsorptions of molecules on silicon and, less often, its oxide and nitride, mostly weak ones, the mean differences from our values corrected to CCSD(T) were 8% (0.05 eV) for r²SCAN+rVV10, 10% for rev-vdW-DF2, 12% for ωB97M-V, 15% for RPBE-D3 and 17% for HSE06-D3. In 70 random cases, two searches that were at least as thorough as this one differed by over 0.05 eV in five (by up to 1.2 eV, or about 50%), and in a sixth only one of them found a minimum with the molecule whole. So a lower structure is missed in a few per cent or more. In 25 cases, 1.3 to 2 times the area moved the energy by 0.02 eV on average (1%), and 0.19 at most. In 27 cases on nine crystalline faces, a slab half as thick again moved it by 0.01 eV on average (1%) and 0.08 at most, but on rutile TiO₂(110) the thickness moved it by up to 0.3 eV (12%).", "adsorption_energy_eV": {"r²SCAN+rVV10": -0.53, "rev-vdW-DF2": -0.48, "RPBE-D3": -0.56, "HSE06-D3": -0.71, "ωB97M-V": -0.64}, "agreement": "The 5 functionals agree on the sign. They span 0.23 eV, or 43% of r²SCAN+rVV10's value.", "log10_of_the_desorption_rate_per_s": {"about": "Only an estimate, which takes the binding energy for the barrier. Its prefactor of 1e16 per second is assumed, and could be off by two or three powers of ten. Each 0.1 eV of error in the energy is about another, and r²SCAN+rVV10 mostly binds too strongly, so the true rate is probably higher, and may lie outside the range. A reaction may come first.", "150 °C": {"r²SCAN+rVV10": 10, "range_over_the_functionals": [8, 10]}, "300 °C": {"r²SCAN+rVV10": 11, "range_over_the_functionals": [10, 12]}}, "in_r²SCAN+rVV10": {"geometry": {"about": "A bond here is a distance within 0.4 Å of the sum of two covalent radii, or 0.3 Å with H.", "binding": "No atom of it is within bonding distance of the surface, and it has no ordinary hydrogen bond.", "pair_that_comes_nearest_to_a_bond_ang": {"adsorbate H to surface Se": 2.99}, "height_of_its_lowest_O_over_the_outermost_Se_ang": 3.16, "largest_move_in_the_slab_but_for_H_ang": {"Se": 0.01}, "shortest_distance_to_its_periodic_images_ang": 6.79}, "parts_of_the_energy_eV": {"straining_the_slab": 0.0, "straining_the_adsorbate": 0.0, "joining_the_two_in_those_shapes": -0.53}, "rVV10's_term_within_the_whole_eV": -0.37, "bader_charges_e": {"net_on_the_adsorbate's_atoms": -0.02}, "dipole_of_the_free_adsorbate_debye": 3.12, "shift_of_the_vacuum_level_on_adsorption_eV": -0.17, "structure": {"about": "In Å, from the slab's nearest atom, with z along the outward normal.", "cell_ang": [[13.222, 0.0, 0.0], [-6.611, 11.45, 0.0], [0.0, 0.0, 24.0]], "adsorbate": ["C -1.35 6.01 3.39", "C -1.35 4.51 3.27", "O -2.44 3.91 3.17", "C -0.11 3.81 3.31", "C -0.11 2.43 3.32", "C 1.12 1.60 3.44", "O -1.23 1.75 3.24", "H -1.68 6.27 4.40", "H -2.08 6.43 2.70", "H -0.37 6.45 3.22", "H 0.83 4.34 3.38", "H 1.16 0.88 2.61", "H 2.02 2.21 3.44", "H 1.07 1.01 4.36", "H -1.96 2.48 3.18"], "nearest_atoms_of_the_slab": ["Se 0.00 0.00 0.00", "Se -3.30 5.72 0.00", "Se -1.65 2.86 -0.01", "Se 1.66 2.86 0.00", "Se 0.01 5.72 0.00", "Se -1.65 8.58 0.01", "Se 3.31 0.00 0.01", "Se -4.95 2.86 0.01", "Se -3.30 0.00 0.01", "Mo 1.66 0.95 -1.65"]}}, "orbital_levels_from_the_vacuum_eV": {"about": "A thin slab's edges differ from a thick crystal's, and may be those of either face. An empty level within 1.2 eV of the vacuum is left out.", "r²SCAN+rVV10": {"clean_slab_over_the_whole_zone": {"highest_filled": -5.58, "lowest_empty": -4.02}, "free_adsorbate": {"highest_filled": -6.14, "lowest_empty": -2.11}, "with_the_adsorbate_on_the_mesh": {"highest_filled": -5.45, "lowest_empty": -3.8, "shares_of_those_on_the_adsorbate": [0.0, 0.0]}}, "HSE06": {"clean_slab_over_the_whole_zone": {"highest_filled": -5.73, "lowest_empty": -3.82}, "free_adsorbate": {"highest_filled": -6.67, "lowest_empty": -1.78}, "with_the_adsorbate_on_the_mesh": {"highest_filled": -5.61, "lowest_empty": -3.6, "shares_of_those_on_the_adsorbate": [0.0, 0.0]}}}, "runs_below": "They are those on the slab with its adsorbate, and any that ran out of memory. The references' had like inputs, and are left out with their warnings. The first steps were stopped after six on purpose, which the DFT code can call a failure.", "run_times": ["relaxations with a learned potential, and not DFT (63 atoms): 50 s on one shared H100.", "search for poses with the learned potential PET-MAD-S 1.6.0 and D3 (63 atoms): 697 s on 16 vCPUs (Intel Xeon).", "r²SCAN+rVV10 first steps from several poses in the DFT code, 3 runs (63 atoms): 433 to 1,648 s each on 8 vCPUs (AMD EPYC, Intel Xeon).", "r²SCAN+rVV10 relaxation, 4 runs (63 atoms): 67 to 1,434 s each on 8 vCPUs (AMD EPYC, Intel Xeon).", "r²SCAN+rVV10 single point, 2 runs (63 atoms): 988 to 1,755 s each on 16 vCPUs (Intel Xeon).", "rev-vdW-DF2 and RPBE single points (63 atoms): 142 s on 8 vCPUs (Intel Xeon).", "run in the DFT code that needed more memory, 2 runs: 896 to 1,392 s each on 8 vCPUs (AMD EPYC, Intel Xeon).", "HSE06 single point (63 atoms): 1,141 s on 16 vCPUs (Intel Xeon).", "ωB97M-V single point (63 atoms): 8,142 s on 16 vCPUs (Intel Xeon)."]}